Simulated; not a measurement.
{"formula": "C14H14CdCl2N2O4", "space_group": "P-1", "property": "effective masses", "method": {"name": "r²SCAN+rVV10 without spin–orbit coupling or phonons, as the bare bands' conductivity masses, averaged over each edge's carriers at 300 K", "program": "The DFT code and BoltzTraP2 26.3.1"}, "notes": ["A carrier's mass is the harmonic mean over directions.", "The distance to the next band is the least at one k-point, among the states within 0.1 eV of the edge.", "A density-of-states mass gives the effective density of states at 300 K, and can lie under the conductivity mass where a band isn't parabolic.", "Values are capped at 50 mₑ. A heavier mass is only rough, and the interpolation's noise can make it far too light.", "Coordinates of k are in the reciprocal axes of the conventional cell.", "The remaining notes are on the crystal's structure and ground state.", "The gap in r²SCAN+rVV10 is typically 20 to 30% too narrow, by our tests."], "caution": "Some of these results are doubtful; see the notes after them.", "values": {"electron_mass_mₑ": 4.3, "electron_masses_by_direction_mₑ": {"at 17° from b": 2.7, "at 24° from [1−1−1]": 4.9, "at 28° from [111]": 8.5}, "electron_density_of_states_mass_mₑ": 3.7, "effective_density_of_conduction_states_at_300_K_per_cm3": 1.8e+20, "conduction_bottom_at": "zone-boundary point k = (0, 0, 0.5)", "distance_to_the_next_conduction_band_eV": 0.09, "hole_mass_mₑ": 3.1, "hole_masses_by_direction_mₑ": {"along b": 1.3, "at 9° from c": 5.1, "at 8° from the normal to the bc plane": "over 50"}, "hole_density_of_states_mass_mₑ": 4.3, "effective_density_of_valence_states_at_300_K_per_cm3": 2.2e+20, "valence_top_at": "zone-boundary point k = (0, 0.5, 0)", "distance_to_the_next_valence_band_eV": 0.02}, "structure": {"cell": {"a": 6.294, "b": 7.398, "c": 17.153, "alpha": 96.33, "beta": 97.12, "gamma": 103.91}, "sites": [["N", "2i", 0.1372, 0.3239, 0.4124], ["N", "2i", 0.2991, 0.8787, 0.3308], ["H", "2i", -0.0253, 0.305, 0.4189], ["H", "2i", 0.074, 0.5292, 0.8344], ["H", "2i", -0.0057, 0.9261, 0.2172], ["H", "2i", 0.0699, 0.0626, 0.0944], ["H", "2i", 0.1577, 0.6358, 0.7062], ["H", "2i", 0.1583, 0.7717, 0.322], ["H", "2i", 0.2287, 0.4186, 0.4595], ["H", "2i", 0.2321, 0.6585, 0.0274], ["H", "2i", 0.238, 0.8839, 0.839], ["H", "2i", 0.3112, 1.0135, 0.7138], ["H", "2i", 0.3758, 0.2837, 0.9597], ["H", "2i", 0.4275, 0.828, 0.3529], ["H", "2i", 0.3833, 0.4586, 0.756], ["H", "2i", 0.4662, 0.5676, 0.6283], ["Cd", "2i", 0.238, 0.0499, 0.4472], ["C", "2i", 0.0118, 0.4023, 0.2823], ["C", "2i", 0.0585, 0.4618, 0.2108], ["C", "2i", 0.1633, 0.9727, 0.2056], ["C", "2i", 0.1825, 0.3894, 0.3399], ["C", "2i", 0.2051, 0.0474, 0.1368], ["C", "2i", 0.2775, 0.5101, 0.1969], ["C", "2i", 0.3385, 0.9529, 0.2597], ["C", "2i", 0.3385, 0.5781, 0.1228], ["C", "2i", 0.4045, 0.9232, 0.8252], ["C", "2i", 0.4016, 0.4398, 0.3262], ["C", "2i", 0.4226, 0.1009, 0.1211], ["C", "2i", 0.4448, 0.9944, 0.7559], ["C", "2i", 0.4475, 0.4995, 0.2553], ["C", "2i", 0.4812, 0.1875, 0.0508], ["O", "2i", 0.1735, 0.599, 0.0735], ["O", "2i", 0.3156, 0.2171, 0.0038], ["O", "2i", 0.3246, 0.7699, 0.9611], ["O", "2i", 0.4671, 0.3875, 0.8893], ["Cl", "2i", 0.1626, 0.172, 0.5891], ["Cl", "2i", 0.3498, 0.7611, 0.515]], "relaxed_in": "r²SCAN+rVV10", "starting_structure": "a measured one from the Crystallography Open Database"}, "ground_state": {"method": "r²SCAN+rVV10", "program": "dft", "energy_above_hull_meV_per_atom": 154, "magnetic_order": "none"}, "notes_on_the_results": {"notes": ["Holes, whose edge lies at the zone-boundary point k = (0, 0.5, 0): 1.29 mₑ along b, 5.06 at 9° from c and 99 at 8° from the normal to the bc plane, with a harmonic mean of 3.06. Their density-of-states mass, with all bands and valleys, is 4.29 mₑ. At the edge's own wavevector, the next band lies 0.11 eV lower. Among the states within 0.1 eV of the edge, that vertical distance falls to about 0.02 eV."], "on_the_method": {"known_error": "We have no test on bands as narrow as its electrons' and holes', whose masses depend strongly on the functional, and whose real carriers often hop as small polarons."}}, "run_times": {"this_property": ["r²SCAN+rVV10 single point with band energies, 5 runs (74 atoms, 18 k-points): from 34 s (bands at 43 k-points) to 1.7 min (bands at 320 k-points) on 16 vCPUs (AMD EPYC), summing to 6.2 min.", "BoltzTraP2, band interpolation and Boltzmann transport (74 atoms, 6 bands, 415 irreducible k-points): 4 s on 4 vCPUs (AMD EPYC).", "Together these used 99 vCPU-minutes."]}}